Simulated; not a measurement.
{"formula": "NiP2", "space_group": "C2/c", "property": "relaxed structure and ground state", "method": {"name": "r²SCAN+D4", "program": "dft", "in_general": "The crystal is relaxed with density functional theory in a plane-wave PAW code, using r²SCAN+D4, with spin. That is r²SCAN, a meta-GGA functional, with the D4 correction for dispersion forces. DFT starts from a learned potential's guess (PET-MAD or PET-OMat) where that lies near the starting structure, and from the starting structure too where the guess goes far. A few collinear magnetic orders are tried wherever a moment survives, and the relaxation keeps the starting symmetry unless such an order lowers it. All this is at 0 K, for perfectly ordered crystals, without zero-point energy, spin–orbit coupling or a Hubbard U. D4 adds an attraction between pairs of atoms, whose strength goes by their elements, their numbers of neighbours and their estimated charges, and a term for triples. For many elements the pairs' strength can change abruptly with the number of neighbours, which put steps of up to 40 meV per atom in the energies of their measured crystals as we scaled the cells. Such steps turned up with Be, Na, Mg, K, Ca, Cr, Mn, Fe, Co, Ni, Rb, Sr, Tc, Ru, Pd, In, Sn, Cs, Ba, Eu, Re, Os, Tl and Pb, though seldom with some of them. Smaller ones, of up to about 7 meV per atom, also turned up with some of the other elements, most often Mo and W."}, "notes": ["The dispersion term of r²SCAN+D4 can change abruptly with an atom's number of neighbours. As we scaled measured crystals' cells, this put steps of up to 12 meV per atom in the energies of some with Ni. We didn't check this crystal or its elements' references for such a step. One could make its cell and energy wrong."], "values": {"volume_Å3_per_atom": 14.47, "density_g_per_cm3": 4.62, "formation_energy_eV_per_atom": -0.438, "band_gap_eV": 0.46, "least_direct_gap_eV": 0.5, "magnetic_order": "none"}, "structure": {"cell": {"a": 6.41, "b": 5.563, "c": 5.582, "beta": 119.28}, "sites": [["Ni", "4c", 0.25, 0.25, 0], ["P", "8f", 0.1968, 0.1148, 0.334]], "relaxed_in": "r²SCAN+D4", "starting_structure": "a measured one from the Crystallography Open Database", "before_relaxation": {"space_group": "C2/c", "cell": {"a": 6.352, "b": 5.604, "c": 5.621, "beta": 119.62}, "sites": [["Ni", "4c", 0.25, 0.25, 0], ["P", "8f", 0.1995, 0.1153, 0.3361]]}}, "measured": ["Measured at an unlisted temperature: a = 6.352 Å, b = 5.604 Å, c = 5.621 Å and β = 119.62° (Kristallografiya 45, 974, 2000; COD 1526196). The relaxed volume is 0.2% smaller. In the measured cell, the relaxed fractional coordinates put every atom within 0.02 Å of its measured place."], "notes_on_the_results": {"notes": ["Relaxed NiP₂: space group C2/c, 6 atoms in the primitive cell, 14.47 Å³ per atom, 4.62 g/cm³", "Neighbours: Ni has 4 P at 2.19 Å [NiP₄ square]. P has 2 Ni at 2.19 Å and 2 P at 2.22 Å. The shortest Ni–Ni distance is 3.05 Å.", "Formation energy: −0.438 eV per atom, from ferromagnetic fcc Ni (space group Fm-3m) and black P (space group Cmce; measured enthalpies start from red P or else from white P, which lies higher).", "Magnetism: no moments survive from a start with parallel spins.", "Band gap (r²SCAN+D4): 0.46 eV, indirect, from a point near k = (0.44, 0.18, −0.41) to a point near k = (0.49, 0.01, −0.61). The least direct gap is 0.50 eV, at a point near k = (0.5, 0, −0.6). Here k is in the reciprocal axes of the conventional cell."]}, "run_times": {"this_calculation": ["r²SCAN+D4 single point, 3 runs (6 atoms): from 6 s (96 k-points, spin-polarised) to 9 s (486 k-points) on 4 vCPUs (Intel Xeon), summing to 24 s.", "r²SCAN+D4 relaxation (6 atoms, 216 k-points, 6 steps): 12 s on 4 vCPUs (Intel Xeon).", "r²SCAN+D4 single point with band energies (6 atoms, 240 k-points, bands at 398 k-points): 4 s on 16 vCPUs (AMD EPYC).", "r²SCAN+D4 single point with band energies, 3 runs (6 atoms, 240 k-points): from 7 s (bands at 109 k-points) to 8 s (bands at 30 k-points) on 4 vCPUs (Intel Xeon), summing to 22 s.", "Together these used 4.9 vCPU-minutes."]}}